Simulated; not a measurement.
{"formula": "ThIr3B2", "space_group": "P6/mmm", "property": "a calculation that gave no result", "of": {"calculation": "magnetocrystalline anisotropy", "settings": {"functional": "r2SCAN", "self-consistent": false}}, "method": {"name": "magnetocrystalline anisotropy, for the crystal as relaxed in r²SCAN", "program": "dft"}, "notes": ["The remaining notes are on the crystal's structure and ground state.", "A real form can lie above another if it is made at high pressure or temperature. DFT can also misrank two forms, as r²SCAN puts rutile above anatase, and hcp Co above bcc."], "caution": "The crystal's structure or ground state is in some doubt; see the notes after the results.", "structure": {"cell": {"a": 5.467, "c": 3.231}, "sites": [["Th", "1a", 0, 0, 0], ["Ir", "3g", 0.5, 0, 0.5], ["B", "2c", "1/3", "2/3", 0]], "relaxed_in": "r²SCAN", "starting_structure": "a measured one from the Crystallography Open Database"}, "ground_state": {"method": "r²SCAN", "program": "dft", "energy_above_hull_meV_per_atom": 23, "magnetic_order": "antiferromagnetic", "kind_of_order_is_decided_in_this_method": false}, "notes_on_the_results": {"notes": ["The anisotropy is not settled, since the spins' response to spin–orbit coupling could not be solved.", "The remaining notes are on the crystal's structure and ground state.", "The crystal lies 23 meV per atom above another structure of this formula, one from our own calculations in space group Ama2.", "The magnetic order is undecided, since the lowest states are too close to rank with confidence. Only some starts reach its moments, and DFT often gives such a metal moments that the real one lacks, so this one's may not be real."]}, "run_times": {"this_calculation": ["r²SCAN single point with force-theorem magnetic anisotropy, stopped by an error, 2 runs (12 atoms, 240 k-points, spin-polarised): 37 to 59 s each on 16 vCPUs (AMD EPYC)."]}}